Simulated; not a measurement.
{"formula": "VPd6Hg", "space_group": "P4/mmm", "property": "magnetic ground state among collinear orders", "method": {"name": "r²SCAN", "program": "dft", "known_error": "On metals of V to Ni other than oxides and halides in our tests, it told rightly whether a magnet has a net moment or is an antiferromagnet in 82 of 96, made strong magnets' net moments 14% too large on average, and gave moments to 13 of 22 that have no magnetic order. Its competing phases and elements may have used any of our builds. Put on one zero, their energies agreed within 0.13 meV per atom in nine of ten, but about one magnetic run in fifty ended in another state."}, "notes": ["The moments are spins alone, and a site's is that within a sphere whose radius is about 0.4 of its atom's shortest bond.", "The values with spin–orbit coupling rest on a further run, with no atom moved and the spins started along c. All the others leave it out.", "Plain r²SCAN's moments in the antiferromagnetic metals that we tested were about right where the measured ones are large, but 1 to 2 μB too high where those are about 2 μB or less. Plain r²SCAN also gives moments, small or large, to many metals that have no magnetic order."], "caution": "Some of these results are doubtful; see the notes after them.", "values": {"magnetic_order": "antiferromagnetic", "kind_of_order_is_decided_in_this_method": true, "net_moment_μB_per_formula_unit": 0.0, "site_moments_μB": {"V": [1.28, -1.28]}, "with_spin_orbit": {"sizes_of_spin_moments_μB": {"V": 1.29}}, "without_it_on_the_same_k_points": {"sizes_of_spin_moments_μB": {"V": 1.29}}, "list_of_orders": [{"order": "the ground state's order (spins opposed in all of the V–V pairs at 3.93 Å and all at 7.92 Å)", "energy_meV_per_magnetic_atom": -45}, {"order": "spins opposed in all of the V–V pairs at 3.93 Å and none at 7.92 Å", "energy_meV_per_magnetic_atom": -44}, {"order": "spins opposed in none of the V–V pairs at 3.93 Å and all at 7.92 Å (1.0 μB on V)", "energy_meV_per_magnetic_atom": -7.8}, {"order": "parallel spins (0.9 μB on V)", "energy_meV_per_magnetic_atom": 0}]}, "structure": {"cell": {"a": 3.927, "c": 7.93}, "sites": [["V", "1a", 0, 0, 0], ["Pd", "1c", 0.5, 0.5, 0], ["Pd", "1d", 0.5, 0.5, 0.5], ["Pd", "4i", 0, 0.5, 0.2334], ["Hg", "1b", 0, 0, 0.5]], "relaxed_in": "r²SCAN", "starting_structure": "a calculated one from the Alexandria database"}, "ground_state": {"method": "r²SCAN", "program": "dft", "energy_above_hull_meV_per_atom": 0}, "notes_on_the_results": {"notes": ["By their coarse meshes of k-points, the list's energies can be several meV off.", "Spins are opposed in all of the V–V pairs at 3.93 Å and in none at 5.55 Å. The spins form alternating (111) layers, 2.6 Å apart.", "This is the lowest state found from seven collinear starts. The list's distances and energies, per V, are from rougher runs with fewer k-points, on the structure relaxed from parallel spins. With the two compared states relaxed and with the full k-points, this state lies 42 meV per V below parallel spins. The list leaves out further states, from +0.3 up."]}}